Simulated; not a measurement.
{"formula": "SeS", "space_group": "C2", "property": "infrared spectrum", "method": {"name": "r²SCAN+rVV10, from the harmonic vibrations at Γ and the Born charges, with the response to a field in r²SCAN", "program": "dft", "known_error": "In our tests of r²SCAN on 200 measured infrared and Raman lines of 41 crystals, half of the frequencies were within 1.6% and nine in ten within 7%, soft ones worst, but no intensity was compared with a measurement."}, "notes": ["By symmetry, the optical modes are 5A + 4B, seen in both Raman and infrared spectra.", "Only a few kinds of bond are examined in naming a mode's motion, so it may also stretch others.", "The lines are at their harmonic, transverse frequencies. Stability away from Γ wasn't calculated. Intensities are areas, averaged over directions and for a mole of the formula as it's written. A relative one has the largest as 100. Brackets give the direction of the field that is absorbed. Only the main shares of the kinetic energy are given.", "The remaining notes are on the crystal's structure and ground state.", "The gap in r²SCAN+rVV10 is typically 20 to 30% too narrow, by our tests."], "structure": {"cell": {"a": 5.407, "b": 8.288, "c": 4.858, "beta": 94.71}, "sites": [["Se", "4c", 0.1917, 0, 0.4232], ["S", "4c", 0.171, 0.7974, 0.0883]], "relaxed_in": "r²SCAN+rVV10", "starting_structure": "a calculated one from the Alexandria database"}, "values": {"infrared_active_lines": 9, "strongest_line_cm-1": 539, "its_intensity_km_per_mol": 23.1, "total_intensity_km_per_mol": 32.6, "highest_polar_longitudinal_frequency_cm-1": 543, "lines": [{"frequency_cm-1": 64, "symmetry": "B (⊥ b)", "relative_intensity": 4, "raman_active": true, "kinetic_energy": "Se 59%, S 41%"}, {"frequency_cm-1": 99, "symmetry": "A (∥ b)", "relative_intensity": 0, "raman_active": true, "kinetic_energy": "Se 84%, S 16%"}, {"frequency_cm-1": 140, "symmetry": "B (⊥ b)", "relative_intensity": 4, "raman_active": true, "kinetic_energy": "S 54%, Se 46%"}, {"frequency_cm-1": 195, "symmetry": "A (∥ b)", "relative_intensity": 20, "raman_active": true, "kinetic_energy": "S 76%, Se 24%", "motion": "turns S₂ groups"}, {"frequency_cm-1": 211, "symmetry": "B (⊥ b)", "relative_intensity": 0, "raman_active": true, "kinetic_energy": "S 64%, Se 36%"}, {"frequency_cm-1": 244, "symmetry": "A (∥ b)", "relative_intensity": 0, "raman_active": true, "kinetic_energy": "S 68%, Se 32%", "motion": "stretches Se–S"}, {"frequency_cm-1": 297, "symmetry": "A (∥ b)", "relative_intensity": 10, "raman_active": true, "kinetic_energy": "Se 88%", "motion": "stretches Se–Se"}, {"frequency_cm-1": 298, "symmetry": "B (⊥ b)", "relative_intensity": 3, "raman_active": true, "kinetic_energy": "S 83%, Se 17%", "motion": "turns S₂ groups"}, {"frequency_cm-1": 539, "symmetry": "A (∥ b)", "relative_intensity": 100, "raman_active": true, "kinetic_energy": "S 100%", "motion": "stretches S–S"}]}, "ground_state": {"method": "r²SCAN+rVV10", "program": "dft", "energy_above_hull_meV_per_atom": 46, "magnetic_order": "none"}, "notes_on_the_results": {"notes": ["The Born charges, as means over directions and each element's atoms, are 0.10 for Se and −0.10 for S. A line's dipole needn't follow from the mean Born charges, since their principal values run from −0.18 to 0.49 for Se and from −0.58 to 0.46 for S."]}, "run_times": {"this_property": ["r²SCAN+rVV10 finite-difference Γ-point phonons with their ground state (4 atoms, 150 k-points): 40 s on 16 vCPUs (AMD EPYC).", "r²SCAN DFPT permittivity and Born charges with their ground state (4 atoms, 150 k-points, further k-points of its own for the field's response): 18 s on 16 vCPUs (AMD EPYC).", "Together these used 15 vCPU-minutes."]}}